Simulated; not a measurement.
{"formula": "CuInS2", "space_group": "P-4m2", "property": "shifts of the vibrations at Γ with pressure", "method": {"name": "harmonic modes at Γ, from force constants by perturbation theory in r²SCAN, in cells with 1% less and more volume, with the shape and atoms relaxed", "program": "The DFT code, with our own scripts for the modes and their slopes", "known_error": "In our tests on 14 insulators without moments, half of 62 measured slopes, all under 10 cm⁻¹ per GPa, were met within 0.4, and nine in ten within 1.1."}, "notes": ["A Grüneisen parameter is −d ln ν/d ln V, and a slope is that times the frequency over the bulk modulus, both at zero pressure and 0 K.", "In our tests, two codes' Grüneisen parameters differed by up to 0.15 for lines above 170 cm⁻¹, and mostly by up to 0.4 for those from 90 to 150, and none under 90 was compared. For a line near 90 cm⁻¹ that pressure softens fast, they were −5.9 and −4.4.", "Polar modes are taken at their transverse frequencies.", "The remaining notes are on the crystal's structure and ground state.", "r²SCAN puts Cu's and Ag's filled d levels too high, so such a compound's gap is typically 0.6 to 1.1 eV too narrow, and can close."], "structure": {"cell": {"a": 3.932, "c": 5.489}, "sites": [["Cu", "1a", 0, 0, 0], ["In", "1c", 0.5, 0.5, 0.5], ["S", "2g", 0, 0.5, 0.222]], "relaxed_in": "r²SCAN", "starting_structure": "a calculated one from the Open Quantum Materials Database"}, "values": {"highest_mode_slope_cm-1_per_GPa": 6.2, "highest_mode_gruneisen_parameter": 1.5, "least_gruneisen_parameter_of_modes_from_50_cm-1": -1.2, "modes": [{"frequency_cm-1": 67, "symmetry": "E", "allowed_in": "Raman and infrared", "gruneisen_parameter": -1.2, "slope_cm-1_per_GPa": -1.1, "kinetic_energy_and_motion": "Cu 50%, In 35%"}, {"frequency_cm-1": 134, "symmetry": "B2", "allowed_in": "Raman and infrared", "gruneisen_parameter": 2.4, "slope_cm-1_per_GPa": 4.3, "kinetic_energy_and_motion": "Cu 73%, In 20%"}, {"frequency_cm-1": 224, "symmetry": "E", "allowed_in": "Raman and infrared", "gruneisen_parameter": 2.94, "slope_cm-1_per_GPa": 8.9, "kinetic_energy_and_motion": "S 73%, Cu 23%; stretches Cu–S"}, {"frequency_cm-1": 283, "symmetry": "B2", "allowed_in": "Raman and infrared", "gruneisen_parameter": 1.43, "slope_cm-1_per_GPa": 5.5, "kinetic_energy_and_motion": "S 67%, In 32%"}, {"frequency_cm-1": 302, "symmetry": "E", "allowed_in": "Raman and infrared", "gruneisen_parameter": 1.5, "slope_cm-1_per_GPa": 6.1, "kinetic_energy_and_motion": "S 86%"}, {"frequency_cm-1": 306, "symmetry": "A1", "allowed_in": "Raman", "gruneisen_parameter": 1.5, "slope_cm-1_per_GPa": 6.2, "kinetic_energy_and_motion": "S 100%"}], "bulk_modulus_GPa": 74, "percent_change_of_axes_for_1_percent_of_volume": {"a": 0.32, "c": 0.36}}, "measured": ["Measured on CuInS2 (chalcopyrite, I-42d): bulk modulus 71.1 GPa.", "Measured on CuInS2 (I-42d): bulk modulus 75 GPa."], "ground_state": {"method": "r²SCAN", "program": "dft", "energy_above_hull_meV_per_atom": 0, "magnetic_order": "none"}, "notes_on_the_results": {"notes": ["A separate calculation of its harmonic spectrum, by frozen waves, found no imaginary mode at its own wavevectors."]}, "run_times": {"this_property": ["r²SCAN relaxation in a fixed cell, 5 runs (4 atoms, 490 k-points): from 6 s (1 step) to 34 s (3 steps) on 4 vCPUs, summing to 1.8 min.", "r²SCAN DFPT Γ-point phonons with their ground state, 3 runs (4 atoms, 490 k-points): 61 s to 1.9 min each on 16 vCPUs (AMD EPYC), summing to 4.7 min.", "Together these used 83 vCPU-minutes."]}}